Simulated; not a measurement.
{"formula": "Rb2CaEuP2", "space_group": "P-4m2", "property": "magnetic ground state among collinear orders", "method": {"name": "r²SCAN+rVV10", "program": "dft", "known_error": "On compounds whose moments are Eu's in our tests, it told rightly whether a magnet has a net moment or is an antiferromagnet in 40 of 65, gave a net moment to 25 of the 51 antiferromagnets, and gave moments to all 6 that have no magnetic order. Its competing phases and elements may have used any of our builds. Put on one zero, their energies agreed within 0.13 meV per atom in nine of ten, but about one magnetic run in fifty ended in another state."}, "notes": ["The moments are spins alone, and a site's is that within a sphere whose radius is about 0.4 of its atom's shortest bond.", "r²SCAN can make the volume of a compound of divalent Eu 5% too small.", "r²SCAN puts europium's filled 4f states too high, so the real gap may be much wider than r²SCAN's."], "caution": "Some of these results are doubtful; see the notes after them.", "values": {"magnetic_order": "antiferromagnetic", "kind_of_order_is_decided_in_this_method": true, "net_moment_μB_per_formula_unit": 0.0, "site_moments_μB": {"Eu": [6.81, -6.81]}, "list_of_orders": [{"order": "the ground state's order (spins opposed in all of the Eu–Eu pairs at 5.10 Å and none at 7.75 Å)", "energy_meV_per_magnetic_atom": -3.1}, {"order": "spins opposed in all of the Eu–Eu pairs at 5.10 Å and all at 7.75 Å", "energy_meV_per_magnetic_atom": -3.0}, {"order": "spins opposed in half of the Eu–Eu pairs at 5.10 Å and none at 7.75 Å", "energy_meV_per_magnetic_atom": -0.6}, {"order": "spins opposed in half of the Eu–Eu pairs at 5.10 Å and all at 7.75 Å", "energy_meV_per_magnetic_atom": -0.5}, {"order": "parallel spins", "energy_meV_per_magnetic_atom": 0}]}, "structure": {"cell": {"a": 5.098, "c": 7.751}, "sites": [["Rb", "2g", 0, 0.5, 0.3781], ["Ca", "1a", 0, 0, 0], ["Eu", "1b", 0.5, 0.5, 0], ["P", "2g", 0, 0.5, 0.8154]], "relaxed_in": "r²SCAN+rVV10", "starting_structure": "a calculated one from the Open Quantum Materials Database"}, "ground_state": {"method": "r²SCAN+rVV10", "program": "dft", "energy_above_hull_meV_per_atom": 34}, "notes_on_the_results": {"notes": ["By their coarse meshes of k-points, the list's energies can be several meV off.", "Spins are opposed in all of the Eu–Eu pairs at 5.10 Å and in none at 7.21 Å. The spins form alternating (110) layers, 3.6 Å apart.", "This is the lowest state found from six collinear starts. The list's distances and energies, per Eu, are from rougher runs with fewer k-points, on the structure relaxed from parallel spins. With the full k-points, and relaxed only where that promised a gain, this state lies 2.9 meV per Eu below parallel spins. Relaxing this order promised next to no gain, so its structure is the one to which the parallel start relaxed. The list leaves out further states, from +0.6 up."]}}